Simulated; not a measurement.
{"fragment": "Co(CH2CHCH)", "formula": "CoC3H4", "face": "CoSi₂(110)", "about": "Part of a network of reactions for the thermal atomic layer deposition of CoSi2 on itself. The slab was cut from the crystal at rev-vdW-DF2's lattice (a = 5.349 Å), and is 7.6 Å thick, with its lowest 60% of atoms held and Co and Si outermost. In rev-vdW-DF2 its surface energy is 16% above that of the lowest face that was tried, (111), at chemical potentials midway between those of the film's equilibria with its two neighbouring solids. In rev-vdW-DF2's tests of this slab with Cl, CO and an adatom, a finer k-mesh than the energies' moved an energy of adsorption by up to 0.03 eV (1.8%), a wider cell (where the site was the same) by 0.02 eV (1.3%), and more held layers by 0.03 eV (1.8%), where the percentages are of those energies' mean size.", "method": "Plane-wave PAW DFT. rev-vdW-DF2 made the structures and vibrations, from starts that learned potentials proposed, and r²SCAN+rVV10, optB88-vdW and RPBE are single points on those structures. optB88-vdW is close kin to rev-vdW-DF2, so their agreement shows little, and RPBE has no dispersion, so it binds large fragments too weakly. A star marks what is adsorbed. Each fragment is alone in its cell on a clean face, where a film that grows is crowded and rough. Energies are electronic, with no zero-point energy unless they say so. The slab is Co30Si60, with its lowest 54 atoms held, in a cell of 1.21 nm² by 25 Å, with a dipole correction. Its k-mesh is 2×2 shifted for structures and 3×3 shifted for energies, which are extrapolated from a Gaussian smearing of 0.2 eV. Each energy had a search for lower electronic states. rev-vdW-DF2's also tested for a magnet, and the other methods have spin only where it found one. Free molecules and solids were relaxed in rev-vdW-DF2 too, in cells and meshes of their own, and each method has one cutoff for them and the slab. Atoms count as bonded within 1.22 times the sum of their covalent radii plus 0.1 Å, and hollows of different stacking aren't told apart. Wavenumbers are with the slab held still, so by the reduced mass the stretch of a bond to one of its atoms is too low, by up to about half where that atom is much the lighter.", "search": "The learned potential PET-MAD relaxed 112 starts, which were made by docking it at random sites. It then tried 64 changes to the lowest. Another learned potential relaxed 144 more starts. DFT relaxed 6 of the proposed structures.", "known_errors": ["Against 9 binding energies of H, O and small molecules on Ru, Rh and Ir, derived from measurements, the mean absolute error was 0.33 eV (29% of the mean size) in rev-vdW-DF2, 0.49 (43%) in r²SCAN+rVV10, 0.33 (29%) in optB88-vdW and 0.29 (25%) in RPBE. In rev-vdW-DF2, all of them were too strong. RPBE's error is mostly that of NH₃ and two alkanes, which it binds too weakly or not at all. In rev-vdW-DF2, 7 differences between them of over 0.2 eV (0.61 on average) were 25% off, and 100% had the right sign. So rev-vdW-DF2 missed our pass mark (0.2 eV and 25%, with differences under 50% off and 85% right in sign). Trends between faces are barely tested. No measured case had a halogen, a precursor or a large ligand, or was on Mo or a compound.", "In all 26 whole reactions that were checked against tabulated enthalpies (of metal halides, carbonyls and RuO₄), all four methods put the way from the gaseous precursor to the film too far uphill, by a mean 1.6 to 1.9 eV a molecule (47% to 57% of the mean size). Their spread doesn't show this error, and how it's shared among the steps is unknown.", "A random 75 early fragments were searched again, about three times as hard and from another seed. In rev-vdW-DF2 that found a state over 0.1 eV lower (3% of a mean formation energy) in 6 of them, by at most 0.8 eV. The larger ones among them had had about 50 to 65 starts on PET-MAD, where later ones have 112."], "first_starts_that_became_something_else_on_PET-MAD": {"Co* + CH2CHCH*": 3, "Co(CH2CH)(CH)*": 1}, "formation_energy_eV": {"reaction": "Co(solid) + 3 CH4(g) → Co(CH2CHCH)* + 4 H2(g)", "rev-vdW-DF2": 1.79, "r²SCAN+rVV10": 2.13, "optB88-vdW": 1.89, "RPBE": 2.82, "range": "1.03 eV, 48% of their mean size (0.34 eV without RPBE)", "signs": "agree"}, "in_rev-vdW-DF2": {"bonded": "Co to 4 Co and 6 Si; C to 1 Co and 1 Si; C to 1 Si", "bonds_to_the_slab_Å": {"Co1–Si(s)": [2.27, 2.3, 2.44, 2.44, 2.73, 2.77], "Co1–Co(s)": [2.54, 2.63, 2.69, 2.77], "C2–Si(s)": [1.87], "C2–Co(s)": [2.22], "C6–Si(s)": [1.93]}, "own_bonds_Å": {"Co1–C2": 2.08, "C2–H3": 1.12, "Co1–C4": 2.13, "C2–C4": 1.41, "C4–H5": 1.1, "C4–C6": 1.51, "C6–H7": 1.1, "C6–H8": 1.1}, "bader_charge_e": -1.48, "bader_charges_e": {"Co1": -0.04, "C2": -0.88, "H3": 0.03, "C4": -0.08, "H5": 0.04, "C6": -0.6, "H7": 0.03, "H8": 0.03}, "work_function_eV": {"clean": 5.09, "with_it": 4.67}, "d_band_centre_of_the_bonded_atoms_when_clean_eV": -1.32, "largest_move_of_a_slab_atom_Å": 0.36, "poses_and_their_eV_above_it_on_the_structures_mesh": [["Co to 4 Co and 6 Si; C to 1 Co and 1 Si; C to 1 Si", 0.0], ["Co to 4 Co and 6 Si; C to 1 Co and 1 Si; C to 1 Si", 0.3], ["Co to 4 Co and 6 Si; C to 1 Si; C to 1 Co (×2)", 0.43], ["Co to 4 Co and 6 Si; C to 1 Co (×2); C to 1 Si", 0.52]], "structure_Å": "Co1 0.00 0.00 0.08; C2 0.74 1.40 1.43; H3 1.71 1.17 1.95; C4 -0.43 0.83 1.99; H5 -0.34 0.06 2.76; C6 -1.68 1.67 1.97; H7 -2.51 1.20 2.52; H8 -1.51 2.68 2.38; Co(s) 0.54 -1.52 -1.89; Co(s) -0.72 2.01 -1.68; Si(s) 1.21 0.71 -1.92; Si(s) -1.37 -0.21 -1.93; Co(s) -2.60 -0.66 -0.10; Co(s) 2.42 1.03 0.02; Si(s) -0.80 -2.16 0.01; Si(s) -2.21 1.66 0.11; Si(s) 1.90 -1.24 -0.01; Si(s) 0.62 2.66 0.06"}, "doubts": ["Some of these results are doubtful; see the notes after them."], "notes_on_the_results": {"doubts": ["In DFT 1 of its 6 starts didn't stay whole, and the lowest of those became Co* + CH2CHCH*, so this minimum may be a high and short-lived one, whose energy is no guide to how strongly the face binds it."]}, "run_times": ["a search for a fragment's poses with the learned potential PET-MAD (98 atoms): 1,135 s on 16 vCPUs (Intel Xeon).", "relaxations with a learned potential, and not DFT (98 atoms): 21 s on one shared H100.", "rev-vdW-DF2 relaxation of a slab, 7 runs (90 to 98 atoms): 25 to 506 s each on 16 vCPUs (AMD EPYC, Intel Xeon).", "rev-vdW-DF2 single point on a slab, with a search for lower electronic states, 3 runs (90 to 98 atoms): 59 to 470 s each on 16 vCPUs (AMD EPYC, Intel Xeon).", "r²SCAN+rVV10 single point on a slab, with a search for lower electronic states, 2 runs (90 to 98 atoms): 132 to 208 s each on 16 vCPUs (AMD EPYC, Intel Xeon).", "optB88-vdW single point on a slab, with a search for lower electronic states, 2 runs (90 to 98 atoms): 67 to 154 s each on 16 vCPUs (AMD EPYC, Intel Xeon).", "RPBE single point on a slab, with a search for lower electronic states, 2 runs (90 to 98 atoms): 38 to 76 s each on 16 vCPUs (AMD EPYC, Intel Xeon).", "rev-vdW-DF2 force constants of an adsorbate by finite differences in the DFT code, 2 runs (98 atoms): 531 to 1,150 s each on 16 vCPUs (Intel Xeon)."]}